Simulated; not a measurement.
{"material": "amorphous SiO₂/largely crystalline HfO₂ with an oxide layer of 50% Gd and 50% Sc, at 3.6×10¹⁴ cations/cm²", "family": "thinner and thicker dipole layers between amorphous silica and largely crystalline hafnia", "design": {"dopant": "Gd", "codopant": "Sc", "share": 50, "cations": 4}, "added_cations_1e14_per_cm2": {"Gd": 1.81, "Sc": 1.81}, "method": "Learned potentials made this structure. NEP89 quenched the two films, and PET-MAD relaxed them, and then, with every mass set to 25 u, melted the middle of the stack at 5000 K, held it at 3200 K for 4.5 ps, cooled it to 1400 K in 9 ps and then to 100 K, and relaxed it. r²SCAN in VASP at 420 eV (PAW, Γ point, dipole correction) then relaxed it for up to 12 steps, towards 0.12 eV/Å. Atoms tagged 0 stayed where the potentials put them, and those tagged 2 moved as one body. A threshold shift is the vacuum step of a blank, which is the same stack with a layer of HfO₂, less this stack's. The learned potential is poor for open 4f shells, so it melted Y in place of Gd, and only the DFT relaxation tells the two apart. There Gd is trivalent, with its 4f electrons held in the core, so their levels are left out of the gap. Our DFT code has no PAW file of Eu, Gd or Yb with 4f in the core, so VASP calculated these cells. The undoped ones are our DFT code's. The blank's layer has as many cations as this one. What HSE06 adds to the blank is taken from a blank with eight. No cell was tested for whether bonds still join the silica to the hafnia.", "check_against_measurements": "At this dose the method failed its check. With La, Al and Y, mean shifts from the blank were 0.165 V off, where predicting no shift gives 0.166, though the three came out in the measured order. From the stack with no layer, which wasn't the check's zero, they were 0.05 V off. The measured values were interpolated or scaled from other doses, and the other elements and quantities are unchecked at this one. Measured with Gd alone, in other stacks: about −0.35 V from a cap of unknown dose, though +0.11 V without the gate's silicon overlayer (Caraveo-Frescas et al., Applied Physics Letters, 2012). Measured with Sc alone, in other stacks: −0.05 V for a whole film of its oxide, with fixed charge taken out (Adachi et al., ECS Transactions 11(4), 157, 2007).", "limits": "There is no silicon channel, gate metal or fixed charge, and the layer was put at the interface by hand. The potentials have no explicit long-range electrostatics. PET-MAD's energies favour large dipoles more than r²SCAN's do, so it probably exaggerates differences between layers. The slab's free faces can set its gap. The melt's height is fixed by an assumed volume for each oxide, which the added thickness mostly repeats.", "note": "This is one small glass. Its step scatters from glass to glass by 0.6 to 1.2 V, depending on the layer, so only the mean of many is a prediction. A state's shares are of its weight inside VASP's PAW spheres, and another division would give other shares.", "zero_of_the_shifts": "The blank only adds HfO₂ to HfO₂, which should shift nothing, yet its vacuum step lies 0.21 ± 0.05 V from that of the stack with no layer, for an unknown cause. So the zero of these shifts is unsure by about that much, and those from the blank were mostly more negative than the measured ones. This layer's mean shift is negative from the blank and positive from the stack with no layer, so the calculation doesn't show which way it moves a threshold.", "threshold_shift_of_all_cells_V": {"mean": -0.132, "standard_error": 0.083, "cells": 128, "mean_from_the_stack_with_no_layer": 0.081}, "r2SCAN": {"vacuum_step_hafnia_less_silica_eV": -1.313, "slab_gap_eV": 4.252, "highest_filled_state_shares": {"Si": 0.0, "O": 0.92, "Hf": 0.06, "Sc": 0.0, "Gd": 0.02}, "lowest_empty_state_shares": {"Si": 0.0, "O": 0.13, "Hf": 0.34, "Sc": 0.47, "Gd": 0.06}, "threshold_shift_V": -0.494, "largest_force_left_eV_per_angstrom": 0.21, "dopants": {"Gd": {"effective_coordination_number": 4.64, "oxygen_bond_angstrom": 2.291, "share_of_its_oxygens_on_Si": 0.36, "share_of_its_oxygens_on_Hf": 0.82}, "Sc": {"effective_coordination_number": 4.45, "oxygen_bond_angstrom": 2.054, "share_of_its_oxygens_on_Si": 0.0, "share_of_its_oxygens_on_Hf": 1.0}}, "Si_O_Si_bridges": 45, "oxygens_on_one_Si": 6, "O_O_bonds": 0}, "structure_from_the_learned_potentials": {"cell_angstrom": [10.5, 10.5, 28.0], "elements": "Si O O Si O O Si O O O O O O O O O O O Si Si O Si O O O O Si Si O O Si O O Si Si O Si O Si Si O O O O Si Si O O O O O O O Si Si O O O Si Si Si O O Si O O O Si O O O Si O Hf Hf O Hf O O O Hf O O Hf O O O O O O Hf Hf Hf O O O O Hf O Hf Hf O O Hf Hf O O Hf O Hf Hf O Hf O Hf O Hf O O O O O Hf O O Hf O O O Hf O O O O O O O O O O O Hf O Hf Sc Gd O O O O O Gd Sc O", "tags": "1101100101110010011011110110010001000101000001111001001000110110100010101112221221122122211212112222111212211222211211112211221211212112212211121111111111", "positions_angstrom": [[5.528, 9.389, 10.938], [3.663, 6.59, 9.97], [6.627, 9.704, 5.53], [1.632, 1.09, 11.387], [7.917, 4.154, 12.924], [6.718, 4.893, 7.724], [4.509, 2.993, 8.438], [5.882, 2.924, 9.292], [7.6, 8.615, 7.822], [2.809, 1.07, 12.517], [5.251, 5.439, 11.876], [7.005, 9.182, 10.278], [5.556, 5.339, 5.387], [1.045, 4.351, 6.048], [4.311, 9.761, 9.948], [8.348, 3.036, 8.388], [1.243, 9.675, 5.661], [7.579, 4.618, 10.321], [10.14, 6.535, 10.351], [0.204, 8.68, 6.438], [5.095, 8.035, 11.702], [9.409, 0.021, 11.756], [5.96, 2.101, 13.46], [0.638, 7.836, 10.401], [4.457, 6.346, 7.507], [0.271, 0.766, 12.262], [5.069, 6.636, 10.826], [7.862, 9.688, 6.607], [9.864, 2.401, 6.351], [0.532, 5.23, 9.855], [4.021, 10.445, 8.547], [7.293, 3.114, 5.939], [2.915, 6.08, 5.414], [0.546, 3.579, 9.939], [3.371, 5.82, 8.57], [4.822, 3.277, 6.858], [7.117, 3.914, 8.968], [9.61, 10.012, 10.229], [1.555, 5.878, 6.304], [8.661, 4.458, 11.543], [3.652, 4.265, 8.987], [3.831, 10.454, 5.427], [1.917, 5.953, 7.885], [3.85, 1.557, 8.636], [6.113, 4.17, 6.386], [6.739, 0.84, 12.822], [6.238, 6.882, 9.668], [9.447, 5.908, 11.688], [5.591, 0.154, 11.928], [1.891, 1.73, 6.28], [5.171, 9.845, 7.565], [2.554, 1.163, 15.56], [8.015, 0.734, 7.096], [0.844, 2.901, 6.784], [8.571, 9.366, 14.216], [9.223, 9.119, 5.929], [2.683, 10.059, 7.712], [0.941, 3.118, 8.398], [0.477, 9.288, 9.646], [7.446, 7.923, 9.287], [2.395, 0.167, 6.225], [10.3, 7.337, 18.894], [9.268, 9.222, 12.752], [8.362, 2.306, 6.917], [1.606, 10.382, 10.222], [4.749, 7.971, 5.508], [0.517, 7.113, 6.046], [4.431, 6.442, 5.893], [8.865, 7.135, 9.494], [0.293, 8.938, 8.045], [1.599, 2.589, 10.746], [5.069, 9.499, 5.966], [4.983, 3.87, 18.891], [6.401, 2.122, 18.433], [8.902, 0.386, 17.282], [3.698, 9.071, 20.793], [4.816, 7.322, 21.082], [6.18, 0.32, 22.555], [7.306, 9.554, 16.76], [3.697, 5.576, 20.794], [4.813, 0.321, 21.08], [2.292, 3.641, 18.125], [9.419, 10.439, 15.067], [7.479, 9.065, 22.183], [3.698, 2.073, 20.792], [10.265, 9.115, 16.977], [8.948, 5.568, 20.794], [6.225, 2.065, 20.596], [8.623, 0.315, 22.605], [7.547, 3.995, 18.502], [5.972, 8.861, 15.302], [2.23, 9.07, 22.187], [1.184, 5.536, 18.262], [3.374, 3.823, 22.606], [5.172, 7.294, 19.035], [4.089, 3.497, 14.754], [8.623, 3.814, 22.604], [4.813, 3.824, 21.08], [8.628, 7.317, 22.611], [7.476, 2.065, 22.181], [3.903, 1.575, 14.132], [1.83, 7.948, 14.788], [7.571, 0.361, 18.83], [2.228, 2.072, 22.182], [3.125, 7.439, 16.135], [0.932, 3.822, 22.556], [8.95, 9.065, 20.793], [6.327, 9.035, 18.518], [4.811, 7.33, 14.972], [10.067, 7.317, 21.085], [10.063, 3.817, 21.081], [0.979, 9.06, 20.603], [7.478, 5.566, 22.183], [10.282, 0.282, 18.951], [1.15, 9.035, 18.49], [3.38, 7.324, 22.613], [3.835, 0.249, 17.124], [2.232, 7.304, 18.228], [7.097, 10.118, 13.912], [2.358, 0.499, 18.525], [6.226, 9.063, 20.599], [6.186, 7.317, 22.556], [3.959, 3.952, 16.823], [4.852, 2.058, 17.011], [6.182, 3.82, 22.554], [2.228, 5.572, 22.186], [4.845, 8.897, 17.051], [0.975, 2.065, 20.598], [10.346, 3.802, 18.954], [1.102, 2.06, 18.537], [6.226, 5.567, 20.598], [10.329, 1.972, 16.989], [0.976, 5.566, 20.6], [10.089, 5.516, 16.939], [2.37, 9.321, 16.788], [3.374, 0.323, 22.605], [8.947, 2.064, 20.79], [2.605, 5.518, 16.556], [0.936, 7.316, 22.561], [0.932, 0.322, 22.556], [5.056, 0.259, 18.867], [6.24, 5.598, 18.481], [7.505, 7.192, 18.029], [10.064, 0.316, 21.081], [9.201, 7.354, 17.08], [5.908, 4.456, 13.609], [8.132, 1.006, 12.01], [4.736, 10.448, 15.015], [5.519, 5.15, 16.645], [9.718, 3.35, 10.894], [8.078, 8.003, 14.92], [1.12, 9.916, 15.096], [9.12, 3.652, 17.332], [7.777, 2.062, 16.901]]}, "structure_after_r2SCAN": {"cell_angstrom": [10.5, 10.5, 28.0], "elements": "Si O O Si O O Si O O O O O O O O O O O Si Si O Si O O O O Si Si O O Si O O Si Si O Si O Si Si O O O O Si Si O O O O O O O Si Si O O O Si Si Si O O Si O O O Si O O O Si O Hf Hf O Hf O O O Hf O O Hf O O O O O O Hf Hf Hf O O O O Hf O Hf Hf O O Hf Hf O O Hf O Hf Hf O Hf O Hf O Hf O O O O O Hf O O Hf O O O Hf O O O O O O O O O O O Hf O Hf Sc Gd O O O O O Gd Sc O", "tags": "1101100101110010011011110110010001000101000001111001001000110110100010101112221221122122211212112222111212211222211211112211221211212112212211121111111111", "positions_angstrom": [[5.512, 9.439, 10.906], [3.637, 6.636, 9.949], [6.627, 9.704, 5.53], [1.607, 1.09, 11.284], [7.866, 4.215, 12.923], [6.718, 4.893, 7.724], [4.509, 2.993, 8.438], [5.883, 2.925, 9.291], [7.6, 8.615, 7.822], [2.796, 0.945, 12.364], [5.215, 5.476, 11.813], [6.998, 9.234, 10.264], [5.556, 5.339, 5.387], [1.045, 4.351, 6.048], [4.27, 9.707, 9.921], [8.348, 3.036, 8.388], [1.243, 9.675, 5.661], [7.587, 4.658, 10.294], [10.117, 6.573, 10.36], [0.204, 8.68, 6.438], [5.109, 8.102, 11.73], [9.378, 0.065, 11.548], [6.046, 2.034, 13.5], [0.591, 7.896, 10.422], [4.457, 6.346, 7.507], [0.254, 0.714, 12.164], [5.034, 6.696, 10.821], [7.862, 9.688, 6.607], [9.864, 2.401, 6.351], [0.494, 5.268, 9.825], [4.021, 10.445, 8.547], [7.293, 3.114, 5.939], [2.915, 6.08, 5.414], [0.516, 3.617, 9.928], [3.371, 5.82, 8.57], [4.822, 3.277, 6.858], [7.117, 3.914, 8.968], [9.612, 10.163, 10.004], [1.555, 5.878, 6.304], [8.629, 4.503, 11.555], [3.652, 4.265, 8.987], [3.831, 10.454, 5.427], [1.917, 5.953, 7.885], [3.85, 1.557, 8.636], [6.113, 4.17, 6.386], [6.767, 0.848, 12.704], [6.201, 6.945, 9.662], [9.44, 5.944, 11.698], [5.552, 0.303, 11.774], [1.891, 1.73, 6.28], [5.171, 9.845, 7.565], [2.591, 0.956, 15.25], [8.015, 0.734, 7.096], [0.844, 2.901, 6.784], [8.524, 9.121, 13.782], [9.223, 9.119, 5.929], [2.683, 10.059, 7.712], [0.941, 3.118, 8.398], [0.471, 9.316, 9.601], [7.431, 7.953, 9.291], [2.395, 0.167, 6.225], [10.297, 7.004, 18.367], [9.218, 9.121, 12.32], [8.362, 2.306, 6.917], [1.613, 10.396, 10.132], [4.749, 7.971, 5.508], [0.517, 7.113, 6.046], [4.431, 6.442, 5.893], [8.842, 7.166, 9.502], [0.293, 8.938, 8.045], [1.568, 2.613, 10.73], [5.069, 9.499, 5.966], [4.985, 3.575, 18.357], [6.431, 1.786, 17.891], [8.916, 0.062, 16.76], [3.692, 8.753, 20.231], [4.809, 7.004, 20.52], [6.174, 0.001, 21.992], [7.29, 9.216, 16.24], [3.69, 5.258, 20.231], [4.807, 0.003, 20.517], [2.283, 3.33, 17.668], [9.417, 10.14, 14.649], [7.472, 8.747, 21.62], [3.692, 1.755, 20.229], [10.275, 8.773, 16.458], [8.942, 5.25, 20.231], [6.218, 1.747, 20.033], [8.617, -0.003, 22.042], [7.552, 3.664, 17.975], [5.944, 8.55, 14.79], [2.224, 8.751, 21.624], [1.186, 5.232, 17.767], [3.368, 3.505, 22.043], [5.174, 6.952, 18.478], [3.968, 3.341, 14.413], [8.616, 3.496, 22.041], [4.806, 3.506, 20.517], [8.621, 6.999, 22.048], [7.469, 1.746, 21.618], [3.994, 1.415, 13.873], [1.913, 7.661, 14.281], [7.569, 0.036, 18.289], [2.221, 1.754, 21.619], [3.142, 7.15, 15.671], [0.925, 3.504, 21.993], [8.943, 8.747, 20.231], [6.327, 8.689, 17.975], [4.876, 6.905, 14.544], [10.061, 6.999, 20.523], [10.057, 3.498, 20.518], [0.972, 8.742, 20.04], [7.472, 5.248, 21.62], [10.277, -0.029, 18.407], [1.15, 8.748, 17.951], [3.373, 7.006, 22.05], [3.836, -0.075, 16.655], [2.206, 7.02, 17.717], [7.082, 9.943, 13.569], [2.348, 0.157, 18.054], [6.22, 8.745, 20.036], [6.18, 6.999, 21.994], [3.937, 3.646, 16.435], [4.871, 1.743, 16.486], [6.175, 3.502, 21.992], [2.221, 5.254, 21.623], [4.839, 8.55, 16.535], [0.968, 1.747, 20.035], [10.351, 3.465, 18.415], [1.109, 1.73, 17.992], [6.219, 5.249, 20.035], [10.34, 1.638, 16.456], [0.969, 5.248, 20.038], [10.13, 5.183, 16.424], [2.382, 9.026, 16.275], [3.367, 0.005, 22.042], [8.941, 1.746, 20.228], [2.648, 5.236, 16.143], [0.93, 6.998, 21.998], [0.926, 0.003, 21.993], [5.069, -0.063, 18.338], [6.289, 5.277, 17.959], [7.513, 6.865, 17.511], [10.057, -0.002, 20.518], [9.234, 7.008, 16.567], [5.807, 4.602, 13.66], [8.136, 1.06, 11.87], [4.679, 10.118, 14.584], [5.575, 4.793, 16.115], [9.704, 3.396, 10.91], [7.982, 7.716, 14.344], [1.188, 9.687, 14.522], [9.142, 3.323, 16.79], [7.79, 1.727, 16.383]]}, "run_times": ["melt and quench of 2 cells with the learned potential PET-MAD, 64 runs (154 atoms): 2,725 to 5,747 s each on 4 vCPUs (AMD EPYC, Intel Xeon).", "r²SCAN relaxation in VASP, 128 runs (154 atoms): 889 to 4,118 s each on 16 vCPUs (AMD EPYC, Intel Xeon).", "HSE06 single point in VASP, 4 runs (154 atoms): 1,072 to 1,148 s each on 16 vCPUs (AMD EPYC, Intel Xeon)."]}